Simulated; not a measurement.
{"formula": "C20H10CoN12", "space_group": "P-1", "property": "infrared spectrum", "method": {"name": "r²SCAN+rVV10, from the harmonic vibrations at Γ and the Born charges, with those charges from Berry phases, and with the electronic permittivity in HSE06", "program": "dft", "known_error": "In our tests of r²SCAN on 200 measured infrared and Raman lines of 41 crystals, half of the frequencies were within 1.6% and nine in ten within 7%, soft ones worst, but no intensity was compared with a measurement; none of those tests was on a magnet."}, "notes": ["In our tests HSE06's electronic permittivity was 5% below the measured one in MnO, and 7 to 25% below PBEsol+U's in four oxides.", "By symmetry, the optical modes are 63Ag, seen in Raman spectra alone; and 63Au, seen in infrared spectra alone.", "Only a few kinds of bond are examined in naming a mode's motion, so it may also stretch others.", "The lines are at their harmonic, transverse frequencies. Stability away from Γ wasn't calculated. Intensities are areas, averaged over directions and for a mole of the formula as it's written. A relative one has the largest as 100, and is null where symmetry forbids the line. Only the main shares of the kinetic energy are given.", "Harmonic stretches of bonds to H lie several per cent above the real ones.", "The remaining notes are on the crystal's structure and ground state.", "Without a U, the gap in r²SCAN+rVV10 of a compound with moments on an open d shell can be several times too narrow.", "r²SCAN+rVV10 can choose the wrong magnetic order, or give one to a crystal that really has none."], "caution": "The crystal's structure or ground state is in some doubt; see the notes after the results.", "structure": {"cell": {"a": 7.148, "b": 7.852, "c": 9.207, "alpha": 75.11, "beta": 79.86, "gamma": 89.29}, "sites": [["Co", "1a", 0, 0, 0], ["C", "2i", 0.0591, 0.663, 0.7705], ["C", "2i", 0.1051, 0.5525, 0.6755], ["C", "2i", 0.1159, 0.8408, 0.7098], ["C", "2i", 0.2047, 0.6143, 0.5243], ["C", "2i", 0.2139, 0.9002, 0.5588], ["C", "2i", 0.261, 0.7892, 0.4623], ["C", "2i", 0.3136, 0.7219, 0.0957], ["C", "2i", 0.3507, 0.2741, 0.9229], ["C", "2i", 0.4601, 0.4523, 0.2061], ["C", "2i", 0.4762, 0.6312, 0.1289], ["N", "2i", 0.0987, 0.9841, 0.7705], ["N", "2i", 0.1784, 0.1227, 0.6673], ["N", "2i", 0.182, 0.8037, 0.0681], ["N", "2i", 0.2128, 0.1867, 0.9704], ["N", "2i", 0.2474, 0.0749, 0.5407], ["N", "2i", 0.4371, 0.3037, 0.2691], ["H", "2i", -0.0169, 0.6153, 0.8863], ["H", "2i", 0.0664, 0.4134, 0.717], ["H", "2i", 0.2372, 0.5204, 0.4561], ["H", "2i", 0.3185, 0.1657, 0.4453], ["H", "2i", 0.3375, 0.8383, 0.3467]], "relaxed_in": "r²SCAN+rVV10", "starting_structure": "a measured one from the Crystallography Open Database"}, "values": {"infrared_active_lines": 63, "strongest_line_cm-1": 3126, "its_intensity_km_per_mol": 7239, "total_intensity_km_per_mol": 13897, "highest_polar_longitudinal_frequency_cm-1": 3209, "lines": [{"frequency_cm-1": 53, "symmetry": "Ag", "relative_intensity": null, "raman_active": true, "kinetic_energy": "C 68%, N 26%", "motion": "shifts C₆H₅N₃ groups"}, {"frequency_cm-1": 56, "symmetry": "Au", "relative_intensity": 0, "raman_active": false, "kinetic_energy": "C 53%, N 28%"}, {"frequency_cm-1": 64, "symmetry": "Ag", "relative_intensity": null, "raman_active": true, "kinetic_energy": "N 67%, C 32%", "motion": "shifts C₆H₅N₃ groups"}, {"frequency_cm-1": 71, "symmetry": "Au", "relative_intensity": 0, "raman_active": false, "kinetic_energy": "C 52%, N 35%"}, {"frequency_cm-1": 79, "symmetry": "Ag", "relative_intensity": null, "raman_active": true, "kinetic_energy": "N 63%, C 34%", "motion": "turns C₄N₃ groups"}, {"frequency_cm-1": 82, "symmetry": "Au", "relative_intensity": 0, "raman_active": false, "kinetic_energy": "C 51%, N 38%", "motion": "turns C₆H₅N₃ groups"}, {"frequency_cm-1": 86, "symmetry": "Ag", "relative_intensity": null, "raman_active": true, "kinetic_energy": "C 63%, N 32%"}, {"frequency_cm-1": 95, "symmetry": "Ag", "relative_intensity": null, "raman_active": true, "kinetic_energy": "C 59%, N 32%"}, {"frequency_cm-1": 99, "symmetry": "Au", "relative_intensity": 0, "raman_active": false, "kinetic_energy": "C 56%, N 36%"}, {"frequency_cm-1": 107, "symmetry": "Ag", "relative_intensity": null, "raman_active": true, "kinetic_energy": "C 60%, N 32%"}, {"frequency_cm-1": 115, "symmetry": "Ag", "relative_intensity": null, "raman_active": true, "kinetic_energy": "N 62%, C 36%"}, {"frequency_cm-1": 123, "symmetry": "Au", "relative_intensity": 0, "raman_active": false, "kinetic_energy": "C 50%, N 35%", "motion": "turns C₆H₅N₃ groups"}, {"frequency_cm-1": 124, "symmetry": "Ag", "relative_intensity": null, "raman_active": true, "kinetic_energy": "C 52%, N 46%"}, {"frequency_cm-1": 135, "symmetry": "Au", "relative_intensity": 0, "raman_active": false, "kinetic_energy": "N 62%, C 33%"}, {"frequency_cm-1": 138, "symmetry": "Ag", "relative_intensity": null, "raman_active": true, "kinetic_energy": "N 58%, C 40%"}, {"frequency_cm-1": 147, "symmetry": "Ag", "relative_intensity": null, "raman_active": true, "kinetic_energy": "C 64%, N 35%"}, {"frequency_cm-1": 149, "symmetry": "Au", "relative_intensity": 0, "raman_active": false, "kinetic_energy": "C 56%, N 42%"}, {"frequency_cm-1": 154, "symmetry": "Au", "relative_intensity": 0, "raman_active": false, "kinetic_energy": "N 56%, C 29%"}, {"frequency_cm-1": 173, "symmetry": "Ag", "relative_intensity": null, "raman_active": true, "kinetic_energy": "N 56%, C 41%", "motion": "turns C₄N₃ groups"}, {"frequency_cm-1": 177, "symmetry": "Au", "relative_intensity": 0, "raman_active": false, "kinetic_energy": "N 56%, C 28%", "motion": "turns C₄N₃ groups"}, {"frequency_cm-1": 196, "symmetry": "Ag", "relative_intensity": null, "raman_active": true, "kinetic_energy": "N 56%, C 43%", "motion": "bends C₄N₃ groups"}, {"frequency_cm-1": 211, "symmetry": "Au", "relative_intensity": 0, "raman_active": false, "kinetic_energy": "Co 41%, N 34%, C 22%"}, {"frequency_cm-1": 218, "symmetry": "Ag", "relative_intensity": null, "raman_active": true, "kinetic_energy": "N 60%, C 38%"}, {"frequency_cm-1": 226, "symmetry": "Au", "relative_intensity": 0, "raman_active": false, "kinetic_energy": "N 46%, C 29%, Co 24%"}, {"frequency_cm-1": 233, "symmetry": "Au", "relative_intensity": 0, "raman_active": false, "kinetic_energy": "C 55%, N 27%", "motion": "bends C₆H₅N₃ groups"}, {"frequency_cm-1": 234, "symmetry": "Ag", "relative_intensity": null, "raman_active": true, "kinetic_energy": "N 59%, C 39%", "motion": "bends C₄N₃ groups"}, {"frequency_cm-1": 235, "symmetry": "Au", "relative_intensity": 2, "raman_active": false, "kinetic_energy": "Co 49%, N 29%, C 22%"}, {"frequency_cm-1": 241, "symmetry": "Ag", "relative_intensity": null, "raman_active": true, "kinetic_energy": "C 61%, N 30%", "motion": "bends C₆H₅N₃ groups"}, {"frequency_cm-1": 248, "symmetry": "Au", "relative_intensity": 1, "raman_active": false, "kinetic_energy": "N 51%, Co 29%, C 20%"}, {"frequency_cm-1": 273, "symmetry": "Au", "relative_intensity": 0, "raman_active": false, "kinetic_energy": "N 46%, C 34%, Co 18%"}, {"frequency_cm-1": 278, "symmetry": "Au", "relative_intensity": 0, "raman_active": false, "kinetic_energy": "N 65%, Co 27%", "motion": "bends C₄N₃ groups"}, {"frequency_cm-1": 285, "symmetry": "Ag", "relative_intensity": null, "raman_active": true, "kinetic_energy": "N 90%", "motion": "bends C₄N₃ groups"}, {"frequency_cm-1": 298, "symmetry": "Ag", "relative_intensity": null, "raman_active": true, "kinetic_energy": "N 63%, C 27%", "motion": "bends C₆H₅N₃ groups"}, {"frequency_cm-1": 306, "symmetry": "Au", "relative_intensity": 0, "raman_active": false, "kinetic_energy": "N 60%, C 31%", "motion": "bends C₆H₅N₃ groups"}, {"frequency_cm-1": 404, "symmetry": "Ag", "relative_intensity": null, "raman_active": true, "kinetic_energy": "C 76%, N 24%", "motion": "bends C₄N₃ groups"}, {"frequency_cm-1": 417, "symmetry": "Au", "relative_intensity": 0, "raman_active": false, "kinetic_energy": "C 65%, N 35%", "motion": "bends C₄N₃ groups"}, {"frequency_cm-1": 430, "symmetry": "Au", "relative_intensity": 0, "raman_active": false, "kinetic_energy": "C 67%, H 29%", "motion": "bends C₆H₅N₃ groups"}, {"frequency_cm-1": 433, "symmetry": "Ag", "relative_intensity": null, "raman_active": true, "kinetic_energy": "C 67%, H 28%", "motion": "bends C₆H₅N₃ groups"}, {"frequency_cm-1": 439, "symmetry": "Ag", "relative_intensity": null, "raman_active": true, "kinetic_energy": "C 53%, N 36%", "motion": "bends C₆H₅N₃ groups"}, {"frequency_cm-1": 443, "symmetry": "Au", "relative_intensity": 0, "raman_active": false, "kinetic_energy": "C 49%, N 39%", "motion": "bends C₆H₅N₃ groups"}, {"frequency_cm-1": 466, "symmetry": "Ag", "relative_intensity": null, "raman_active": true, "kinetic_energy": "C 77%, N 23%", "motion": "bends C₄N₃ groups"}, {"frequency_cm-1": 472, "symmetry": "Au", "relative_intensity": 0, "raman_active": false, "kinetic_energy": "C 76%, N 24%", "motion": "bends C₄N₃ groups"}, {"frequency_cm-1": 487, "symmetry": "Ag", "relative_intensity": null, "raman_active": true, "kinetic_energy": "C 78%, N 21%", "motion": "bends C₄N₃ groups"}, {"frequency_cm-1": 492, "symmetry": "Au", "relative_intensity": 0, "raman_active": false, "kinetic_energy": "C 78%, N 22%", "motion": "bends C₄N₃ groups"}, {"frequency_cm-1": 553, "symmetry": "Ag", "relative_intensity": null, "raman_active": true, "kinetic_energy": "C 67%, N 27%", "motion": "bends C₆H₅N₃ groups"}, {"frequency_cm-1": 553, "symmetry": "Au", "relative_intensity": 0, "raman_active": false, "kinetic_energy": "C 67%, N 27%", "motion": "bends C₆H₅N₃ groups"}, {"frequency_cm-1": 575, "symmetry": "Au", "relative_intensity": 2, "raman_active": false, "kinetic_energy": "C 91%", "motion": "bends C₄N₃ groups"}, {"frequency_cm-1": 582, "symmetry": "Ag", "relative_intensity": null, "raman_active": true, "kinetic_energy": "C 88%", "motion": "bends C₄N₃ groups"}, {"frequency_cm-1": 586, "symmetry": "Ag", "relative_intensity": null, "raman_active": true, "kinetic_energy": "C 70%, H 16%", "motion": "bends C₆H₅N₃ groups"}, {"frequency_cm-1": 590, "symmetry": "Au", "relative_intensity": 0, "raman_active": false, "kinetic_energy": "C 68%, H 18%", "motion": "bends C₆H₅N₃ groups"}, {"frequency_cm-1": 614, "symmetry": "Ag", "relative_intensity": null, "raman_active": true, "kinetic_energy": "C 80%, N 20%", "motion": "bends C₄N₃ groups"}, {"frequency_cm-1": 614, "symmetry": "Au", "relative_intensity": 0, "raman_active": false, "kinetic_energy": "C 79%, N 20%", "motion": "bends C₄N₃ groups"}, {"frequency_cm-1": 628, "symmetry": "Au", "relative_intensity": 0, "raman_active": false, "kinetic_energy": "C 84%, N 15%", "motion": "bends C₄N₃ groups"}, {"frequency_cm-1": 629, "symmetry": "Ag", "relative_intensity": null, "raman_active": true, "kinetic_energy": "C 84%, N 16%", "motion": "bends C₄N₃ groups"}, {"frequency_cm-1": 644, "symmetry": "Ag", "relative_intensity": null, "raman_active": true, "kinetic_energy": "C 74%, N 19%", "motion": "bends C₆H₅N₃ groups"}, {"frequency_cm-1": 644, "symmetry": "Au", "relative_intensity": 0, "raman_active": false, "kinetic_energy": "C 73%, N 19%", "motion": "bends C₆H₅N₃ groups"}, {"frequency_cm-1": 677, "symmetry": "Ag", "relative_intensity": null, "raman_active": true, "kinetic_energy": "N 82%", "motion": "bends C₆H₅N₃ groups"}, {"frequency_cm-1": 678, "symmetry": "Au", "relative_intensity": 0, "raman_active": false, "kinetic_energy": "N 82%", "motion": "bends C₆H₅N₃ groups"}, {"frequency_cm-1": 711, "symmetry": "Au", "relative_intensity": 0, "raman_active": false, "kinetic_energy": "N 60%, C 40%", "motion": "stretches C–C symmetrically"}, {"frequency_cm-1": 716, "symmetry": "Ag", "relative_intensity": null, "raman_active": true, "kinetic_energy": "N 60%, C 40%", "motion": "stretches C–C symmetrically"}, {"frequency_cm-1": 761, "symmetry": "Au", "relative_intensity": 4, "raman_active": false, "kinetic_energy": "H 71%, C 26%", "motion": "bends C₆H₅N₃ groups"}, {"frequency_cm-1": 772, "symmetry": "Ag", "relative_intensity": null, "raman_active": true, "kinetic_energy": "H 71%, C 27%", "motion": "bends C₆H₅N₃ groups"}, {"frequency_cm-1": 782, "symmetry": "Au", "relative_intensity": 0, "raman_active": false, "kinetic_energy": "C 77%, H 15%", "motion": "bends C₆H₅N₃ groups"}, {"frequency_cm-1": 783, "symmetry": "Ag", "relative_intensity": null, "raman_active": true, "kinetic_energy": "C 77%, H 15%", "motion": "bends C₆H₅N₃ groups"}, {"frequency_cm-1": 799, "symmetry": "Au", "relative_intensity": 0, "raman_active": false, "kinetic_energy": "C 66%, N 23%", "motion": "stretches C–C symmetrically"}, {"frequency_cm-1": 801, "symmetry": "Ag", "relative_intensity": null, "raman_active": true, "kinetic_energy": "C 67%, N 22%", "motion": "stretches C–C symmetrically"}, {"frequency_cm-1": 866, "symmetry": "Au", "relative_intensity": 0, "raman_active": false, "kinetic_energy": "H 67%, C 31%", "motion": "bends C₆H₅N₃ groups"}, {"frequency_cm-1": 867, "symmetry": "Ag", "relative_intensity": null, "raman_active": true, "kinetic_energy": "H 67%, C 32%", "motion": "bends C₆H₅N₃ groups"}, {"frequency_cm-1": 885, "symmetry": "Au", "relative_intensity": 4, "raman_active": false, "kinetic_energy": "H 92%", "motion": "bends C₆H₅N₃ groups"}, {"frequency_cm-1": 892, "symmetry": "Ag", "relative_intensity": null, "raman_active": true, "kinetic_energy": "H 92%", "motion": "bends C₆H₅N₃ groups"}, {"frequency_cm-1": 921, "symmetry": "Au", "relative_intensity": 0, "raman_active": false, "kinetic_energy": "C 61%, N 28%", "motion": "bends C₆H₅N₃ groups"}, {"frequency_cm-1": 922, "symmetry": "Ag", "relative_intensity": null, "raman_active": true, "kinetic_energy": "C 61%, N 28%", "motion": "bends C₆H₅N₃ groups"}, {"frequency_cm-1": 958, "symmetry": "Au", "relative_intensity": 0, "raman_active": false, "kinetic_energy": "H 73%, C 27%", "motion": "bends C₆H₅N₃ groups"}, {"frequency_cm-1": 962, "symmetry": "Ag", "relative_intensity": null, "raman_active": true, "kinetic_energy": "H 73%, C 26%", "motion": "bends C₆H₅N₃ groups"}, {"frequency_cm-1": 1013, "symmetry": "Ag", "relative_intensity": null, "raman_active": true, "kinetic_energy": "H 70%, C 27%", "motion": "bends C₆H₅N₃ groups"}, {"frequency_cm-1": 1016, "symmetry": "Au", "relative_intensity": 0, "raman_active": false, "kinetic_energy": "H 56%, C 37%", "motion": "bends C₆H₅N₃ groups"}, {"frequency_cm-1": 1017, "symmetry": "Au", "relative_intensity": 0, "raman_active": false, "kinetic_energy": "H 64%, C 33%", "motion": "bends C₆H₅N₃ groups"}, {"frequency_cm-1": 1018, "symmetry": "Ag", "relative_intensity": null, "raman_active": true, "kinetic_energy": "H 49%, C 42%", "motion": "bends C₆H₅N₃ groups"}, {"frequency_cm-1": 1046, "symmetry": "Ag", "relative_intensity": null, "raman_active": true, "kinetic_energy": "N 63%, C 29%", "motion": "bends C₆H₅N₃ groups"}, {"frequency_cm-1": 1047, "symmetry": "Au", "relative_intensity": 3, "raman_active": false, "kinetic_energy": "N 63%, C 29%", "motion": "bends C₆H₅N₃ groups"}, {"frequency_cm-1": 1139, "symmetry": "Ag", "relative_intensity": null, "raman_active": true, "kinetic_energy": "H 70%, C 26%", "motion": "bends C₆H₅N₃ groups"}, {"frequency_cm-1": 1142, "symmetry": "Au", "relative_intensity": 0, "raman_active": false, "kinetic_energy": "H 69%, C 27%", "motion": "bends C₆H₅N₃ groups"}, {"frequency_cm-1": 1153, "symmetry": "Ag", "relative_intensity": null, "raman_active": true, "kinetic_energy": "N 75%, H 22%", "motion": "stretches N–N"}, {"frequency_cm-1": 1154, "symmetry": "Au", "relative_intensity": 0, "raman_active": false, "kinetic_energy": "N 73%, H 23%", "motion": "stretches N–N"}, {"frequency_cm-1": 1169, "symmetry": "Ag", "relative_intensity": null, "raman_active": true, "kinetic_energy": "H 82%", "motion": "bends C₆H₅N₃ groups"}, {"frequency_cm-1": 1169, "symmetry": "Au", "relative_intensity": 0, "raman_active": false, "kinetic_energy": "H 81%", "motion": "bends C₆H₅N₃ groups"}, {"frequency_cm-1": 1240, "symmetry": "Ag", "relative_intensity": null, "raman_active": true, "kinetic_energy": "N 65%, H 19%, C 16%"}, {"frequency_cm-1": 1240, "symmetry": "Au", "relative_intensity": 3, "raman_active": false, "kinetic_energy": "N 66%, H 19%"}, {"frequency_cm-1": 1263, "symmetry": "Ag", "relative_intensity": null, "raman_active": true, "kinetic_energy": "C 80%, N 20%", "motion": "stretches C–C antisymmetrically"}, {"frequency_cm-1": 1265, "symmetry": "Au", "relative_intensity": 1, "raman_active": false, "kinetic_energy": "C 80%, N 20%", "motion": "stretches C–C antisymmetrically"}, {"frequency_cm-1": 1289, "symmetry": "Au", "relative_intensity": 0, "raman_active": false, "kinetic_energy": "C 55%, N 38%"}, {"frequency_cm-1": 1290, "symmetry": "Ag", "relative_intensity": null, "raman_active": true, "kinetic_energy": "C 66%, N 31%", "motion": "stretches C–C antisymmetrically"}, {"frequency_cm-1": 1293, "symmetry": "Au", "relative_intensity": 0, "raman_active": false, "kinetic_energy": "C 63%, N 34%", "motion": "stretches C–C antisymmetrically"}, {"frequency_cm-1": 1293, "symmetry": "Ag", "relative_intensity": null, "raman_active": true, "kinetic_energy": "C 53%, N 42%"}, {"frequency_cm-1": 1301, "symmetry": "Au", "relative_intensity": 0, "raman_active": false, "kinetic_energy": "C 48%, H 35%, N 17%"}, {"frequency_cm-1": 1302, "symmetry": "Ag", "relative_intensity": null, "raman_active": true, "kinetic_energy": "C 45%, H 38%, N 17%"}, {"frequency_cm-1": 1327, "symmetry": "Ag", "relative_intensity": null, "raman_active": true, "kinetic_energy": "C 46%, H 39%"}, {"frequency_cm-1": 1327, "symmetry": "Au", "relative_intensity": 0, "raman_active": false, "kinetic_energy": "C 45%, H 40%"}, {"frequency_cm-1": 1419, "symmetry": "Au", "relative_intensity": 0, "raman_active": false, "kinetic_energy": "C 84%", "motion": "stretches C–C antisymmetrically"}, {"frequency_cm-1": 1420, "symmetry": "Ag", "relative_intensity": null, "raman_active": true, "kinetic_energy": "C 82%", "motion": "stretches C–C antisymmetrically"}, {"frequency_cm-1": 1445, "symmetry": "Au", "relative_intensity": 2, "raman_active": false, "kinetic_energy": "C 48%, H 43%"}, {"frequency_cm-1": 1446, "symmetry": "Ag", "relative_intensity": null, "raman_active": true, "kinetic_energy": "C 49%, H 42%"}, {"frequency_cm-1": 1491, "symmetry": "Ag", "relative_intensity": null, "raman_active": true, "kinetic_energy": "C 50%, H 42%"}, {"frequency_cm-1": 1492, "symmetry": "Au", "relative_intensity": 0, "raman_active": false, "kinetic_energy": "C 50%, H 42%"}, {"frequency_cm-1": 1539, "symmetry": "Ag", "relative_intensity": null, "raman_active": true, "kinetic_energy": "C 54%, H 36%"}, {"frequency_cm-1": 1540, "symmetry": "Au", "relative_intensity": 0, "raman_active": false, "kinetic_energy": "C 54%, H 36%"}, {"frequency_cm-1": 1622, "symmetry": "Au", "relative_intensity": 0, "raman_active": false, "kinetic_energy": "C 89%", "motion": "stretches C–C"}, {"frequency_cm-1": 1622, "symmetry": "Ag", "relative_intensity": null, "raman_active": true, "kinetic_energy": "C 89%", "motion": "stretches C–C"}, {"frequency_cm-1": 1651, "symmetry": "Au", "relative_intensity": 0, "raman_active": false, "kinetic_energy": "C 85%", "motion": "stretches C–C"}, {"frequency_cm-1": 1652, "symmetry": "Ag", "relative_intensity": null, "raman_active": true, "kinetic_energy": "C 85%", "motion": "stretches C–C"}, {"frequency_cm-1": 2225, "symmetry": "Ag", "relative_intensity": null, "raman_active": true, "kinetic_energy": "C 64%, N 36%", "motion": "stretches C–N"}, {"frequency_cm-1": 2239, "symmetry": "Ag", "relative_intensity": null, "raman_active": true, "kinetic_energy": "C 64%, N 36%", "motion": "stretches C–N"}, {"frequency_cm-1": 2242, "symmetry": "Au", "relative_intensity": 26, "raman_active": false, "kinetic_energy": "C 64%, N 36%", "motion": "stretches C–N"}, {"frequency_cm-1": 2247, "symmetry": "Au", "relative_intensity": 30, "raman_active": false, "kinetic_energy": "C 64%, N 36%", "motion": "stretches C–N"}, {"frequency_cm-1": 2303, "symmetry": "Au", "relative_intensity": 0, "raman_active": false, "kinetic_energy": "C 63%, N 37%", "motion": "stretches C–N"}, {"frequency_cm-1": 2309, "symmetry": "Ag", "relative_intensity": null, "raman_active": true, "kinetic_energy": "C 63%, N 37%", "motion": "stretches C–N"}, {"frequency_cm-1": 3124, "symmetry": "Ag", "relative_intensity": null, "raman_active": true, "kinetic_energy": "H 91%", "motion": "stretches N–H"}, {"frequency_cm-1": 3126, "symmetry": "Au", "relative_intensity": 100, "raman_active": false, "kinetic_energy": "H 91%", "motion": "stretches N–H"}, {"frequency_cm-1": 3176, "symmetry": "Ag", "relative_intensity": null, "raman_active": true, "kinetic_energy": "H 92%", "motion": "stretches C–H"}, {"frequency_cm-1": 3176, "symmetry": "Au", "relative_intensity": 0, "raman_active": false, "kinetic_energy": "H 92%", "motion": "stretches C–H"}, {"frequency_cm-1": 3194, "symmetry": "Ag", "relative_intensity": null, "raman_active": true, "kinetic_energy": "H 92%", "motion": "stretches C–H"}, {"frequency_cm-1": 3195, "symmetry": "Au", "relative_intensity": 0, "raman_active": false, "kinetic_energy": "H 92%", "motion": "stretches C–H"}, {"frequency_cm-1": 3197, "symmetry": "Au", "relative_intensity": 0, "raman_active": false, "kinetic_energy": "H 92%", "motion": "stretches C–H"}, {"frequency_cm-1": 3198, "symmetry": "Ag", "relative_intensity": null, "raman_active": true, "kinetic_energy": "H 92%", "motion": "stretches C–H"}, {"frequency_cm-1": 3208, "symmetry": "Ag", "relative_intensity": null, "raman_active": true, "kinetic_energy": "H 91%", "motion": "stretches C–H"}, {"frequency_cm-1": 3209, "symmetry": "Au", "relative_intensity": 0, "raman_active": false, "kinetic_energy": "H 91%", "motion": "stretches C–H"}]}, "ground_state": {"method": "r²SCAN+rVV10", "program": "dft", "energy_above_hull_meV_per_atom": 325, "magnetic_order": "antiferromagnetic", "kind_of_order_is_decided_in_this_method": false}, "notes_on_the_results": {"notes": ["The Born charges, as means over directions and each element's atoms, are 2.26 for Co, 0.14 for C, −0.63 for N and 0.25 for H. A line's dipole needn't follow from the mean Born charges, since their principal values run from 1.65 to 3.01 for Co, from −1.25 to 2.25 for C, from −2.04 to 1.07 for N and from −0.08 to 1.94 for H.", "The remaining notes are on the crystal's structure and ground state.", "Its volume ends 6% smaller than in the measured structure from which it began. The calculation leaves out thermal and zero-point expansion.", "With one of its ions in another spin state, the crystal lies lower than in the state to which the values belong."]}, "run_times": {"this_property": ["r²SCAN+rVV10 finite-difference Γ-point phonons with their ground state (86 atoms, 3×3×3 k-mesh, spin-polarised): 3.5 h on 16 vCPUs (Intel Xeon).", "r²SCAN+rVV10 single point with Berry-phase polarisation, 130 runs (86 atoms, 4×4×4 k-mesh, spin-polarised): 97 s to 9.6 min each on 16 vCPUs, summing to 10 h.", "HSE06 single point (86 atoms, 12 k-points, spin-polarised): 5.6 min on 16 vCPUs (Intel Xeon).", "HSE06 DFPT permittivity and Born charges with their ground state (86 atoms, 12 k-points, further k-points of its own for the field's response, spin-polarised): 52 min on 32 vCPUs (Intel Xeon).", "Together these used 249 vCPU-hours."]}}